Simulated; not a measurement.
{"formula": "AlSe", "space_group": "R3m", "property": "orbital make-up of the electronic states", "method": {"name": "r²SCAN+rVV10, with Löwdin's projections of the states", "program": "our DFT code", "known_error": "In our tests on 61 crystals, our DFT code and VASP agreed within 0.05 eV on a centre and 1 point on a share nine times in ten, but another choice of orbitals often changes a share by 10 to 60% of itself, and typically moves a centre by 0.1 eV, or by 0.3 for an early metal's d and 0.7 for a metal's p."}, "notes": ["Our DFT code projects the states on free atoms' orbitals, made orthogonal by Löwdin's method, and our own script averages over energy, so counts and shares are approximate.", "A shell's centre is the mean energy of the middle 80% of its filled states, over all its element's atoms, and its marks are the means around their 10% and 90% points. Its count includes its share of the bonds, so a formally empty shell has one too.", "Energies are from the valence-band top, and states are counted down to −17 eV. A shell may have gaps between its marks, so its centre is a mean and needn't be a level. Weight in a distant band can pull a mark far out, and the centre too.", "The shares of the highest filled and the lowest empty state are means over any states that are degenerate with them. Those within 0.3 eV can differ, since a flatter band nearby can outweigh that state.", "The rest of the states lies in shells that aren't named, such as most elements' outer s, or in no orbital, as between the atoms.", "These states are calculated without spin–orbit coupling, which would split Se 4p.", "The remaining notes are on the crystal's structure and ground state.", "The gap in r²SCAN+rVV10 is typically 20 to 30% too narrow, by our tests."], "caution": "The crystal's structure or ground state is in some doubt; see the notes after the results.", "values": {"filled_shells": {"Al 3p": {"electrons_per_atom": 1.8, "centre_eV": null, "lower_mark_eV": null, "upper_mark_eV": -1.2}, "Se 4p": {"electrons_per_atom": 4.5, "centre_eV": -3.28, "lower_mark_eV": -5.9, "upper_mark_eV": -1.5}}, "shares_within_0.3_eV_of_the_valence_band_top_percent": {"Se 4p": 66, "Al 3p": 23, "the rest": 11}, "shares_within_0.3_eV_of_the_conduction_band_bottom_percent": {"Al 3p": 52, "Se 4p": 26, "the rest": 21}, "shares_of_the_highest_filled_state_percent": {"Se 4p": 70, "Al 3p": 19, "the rest": 11}, "shares_of_the_lowest_empty_state_percent": {"Al 3p": 50, "Se 4p": 22, "the rest": 27}}, "structure": {"cell": {"a": 3.747, "c": 24.663}, "sites": [["Al", "3a", 0, 0, 0], ["Al", "3a", 0, 0, 0.1045], ["Se", "3a", 0, 0, 0.2869], ["Se", "3a", 0, 0, 0.4843]], "relaxed_in": "r²SCAN+rVV10", "starting_structure": "a calculated one, made by putting other elements into a structure from the Materials Project or the Crystallography Open Database and relaxing it with the learned potential PET-OMat"}, "ground_state": {"method": "r²SCAN+rVV10", "program": "our DFT code", "energy_above_hull_meV_per_atom": 11, "magnetic_order": "none"}, "notes_on_the_results": {"notes": ["Part of Al 3p lies far down, among the s bands, which pull its lower mark down to −13.5 eV, and can pull its centre too, which comes out at −4.63 eV, so neither is given as a value.", "The remaining notes are on the crystal's structure and ground state.", "Only estimates put some other structures of this formula higher, so one may still be lower. They rest on stored DFT results in our DFT code's r²SCAN, shifted by a fit to the scale of our DFT code's r²SCAN+rVV10. Only the shift depends on structures that a learned potential relaxed."]}, "run_times": {"this_property": ["Our DFT code, r²SCAN+rVV10 single point with density of states (4 atoms, 8×8×8 k-mesh, 17×17×17 k-mesh for the density of states): 14 s on 16 vCPUs (AMD EPYC)."]}}